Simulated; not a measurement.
{"material": "TiCu₂Al on GaN(0001)", "family": "contacts to nitride semiconductors", "design": {"semiconductor": "GaN", "face": "(0001)", "contact": "TiCu2Al"}, "name": "TiCu₂Al on GaN(0001)", "semiconductor": "GaN", "semiconductor_face": "(0001)", "contact": "TiCu2Al", "contact_structure": "relaxed from COD 1541231", "contact_space_group": "Fm-3m", "spin": "none, so any magnetic order is left out", "terminating_element": null, "segregated_element": null, "method": "Periodic cells of alternating semiconductor and contact, each with two interfaces and its own orientation of the contact, which takes the strain. The learned potential PET-MAD chose each cell's endings and arrangement. Our DFT code then relaxed all but the semiconductor's middle in r²SCAN (PAW, 480 eV). A barrier joins r²SCAN's Fermi level to the bulk's HSE06 band edges through the electrostatic potential in that middle, with spin–orbit coupling in the valence edge. It is the named face's, and the interface energy is the mean of that face's and the opposite one's. The interface energy is against the bulk semiconductor and the strained contact, whose strain energy is the learned potential's, at the chemical potentials given, which are in the middle of any range that is left free, and against the pure element for any added atoms. That with no reservoir has each cell at the potentials that favour it least, of those that the two crystals allow. A relaxation has settled once its forces are under 0.12 eV/Å and the next step promises under 0.03 eV, or once they are under 0.35 eV/Å and two steps have gained under 0.03 eV.", "check_against_measurements": {"summary": "This method failed its comparison with measurements on such contacts. Against published electron barriers of 13 contacts on GaN and AlN, it was 1.16 eV off (root mean square), though studies of n-type and p-type layers differ by more than that among themselves. Within one study, the difference between two contacts was 1.00 eV off, which is worse than the 0.42 eV of predicting none. AlGaN₂, BN, most compounds and interface energies are unchecked. That comparison came before the search was made to favour stoichiometric faces, and a rerun of most of its cases was still worse than predicting none. The calculated gaps of GaN and AlN are 3.15 and 5.61 eV, against a measured 3.43 (Liu et al., MRS Proceedings) and 6.02 (Physical Review B 82, 075208, 2010). So these values are this method's, and aren't known to be a real contact's.", "properties": {}}, "notes": ["on this polar face the barrier is rough, as the potential's slope in the semiconductor's middle is followed in a straight line to the face", "every interface is clean and at 0 K; the search lets the outer 3 to 4 Å of each crystal mix, which for a reactive metal can take up most or all of the contact, as that may be only 11 Å thick", "the search is short and can miss the lowest arrangement, and the barriers have no image lowering or band bending", "the k-mesh is shifted to leave out the zone's centre, so states at a band's very edge aren't sampled; a negative barrier means that the Fermi level lies in the band, and its size is rough", "VASP supplied the band edges' small steps from the k-mesh to the true extrema, and the spin–orbit shift", "in choosing the cells, any more or less N than a stoichiometric face has was priced at whichever end of the semiconductor's range of chemical potentials favours it least", "the search could add or remove outer atoms, so the element that meets the contact needn't be the one that usually ends this face"], "caution": "Some of these results are doubtful; see the notes after them.", "electron_barrier_eV": 0.57, "hole_barrier_eV": 2.58, "hse06_band_gap_eV": 3.15, "interface_energy_J_per_m2": 1.48, "interface_energy_with_no_reservoir_J_per_m2": 2.12, "values_are": "means over the cells", "cells_without_a_result": 0, "barrier_standard_error_eV": 0.27, "barrier_standard_error_is": "from the 0.27 eV by which such a contact's cells usually scatter", "chemical_potentials_against_the_elements_eV": {"Ga": -0.65, "N": -0.65, "Ti": -0.46, "Cu": -0.23, "Al": -0.46}, "cells": [{"contact_face": "(111)", "contact_strains_percent": [-0.3, -0.3], "area_angstrom2": 61.6, "formula": "Al16Cu32Ga62N64Ti20", "electron_barrier_eV": 0.57, "hole_barrier_eV": 2.58, "interface_energy_J_per_m2": 1.48, "rough_electron_barrier_at_the_opposite_face_eV": 0.87, "k_mesh": [4, 4, 1], "largest_force_eV_per_angstrom": 0.079, "relaxation_settled": true, "thickest_mixed_layer_angstrom": 2.3, "contact_atoms": 68, "contact_atoms_over_3.6_angstrom_from_the_semiconductors": 45, "structure_from_the_learned_potential": {"lattice_angstrom": [[-1.594, 8.284, 0.0], [-6.377, -5.523, 0.0], [-0.477, 1.062, 39.307]], "species": ["Cu", "Cu", "Cu", "Cu", "Al", "Al", "Al", "Al", "Cu", "Cu", "Cu", "Cu", "Ti", "Ti", "Ga", "Ti", "N", "N", "N", "N", "N", "N", "N", "Ga", "Ga", "Ga", "Ti", "Ga", "Ga", "Ga", "N", "N", "N", "N", "N", "N", "N", "Ga", "Ga", "Ga", "Ga", "Ga", "Ga", "Ga", "N", "N", "N", "N", "N", "N", "N", "Ga", "Ga", "Ga", "Ga", "Ga", "Ga", "Ga", "N", "N", "N", "N", "N", "N", "N", "Ga", "Ga", "Ga", "Ga", "Ga", "Ga", "Ga", "N", "N", "N", "N", "N", "N", "N", "Ga", "Ga", "Ga", "Ga", "Ga", "Ga", "Ga", "N", "N", "N", "N", "N", "N", "N", "Ga", "Ga", "Ga", "Ga", "Ga", "Ga", "Ga", "N", "N", "N", "N", "N", "N", "N", "Ga", "Ga", "Ga", "Ga", "Ga", "Ga", "Ga", "Ga", "Ga", "N", "Ga", "N", "N", "N", "N", "Ga", "Ga", "Ga", "N", "Ga", "N", "N", "Ga", "Ga", "N", "N", "N", "Ga", "N", "N", "Ti", "N", "Ga", "Ga", "Ga", "N", "Ti", "Ti", "Ti", "Cu", "Cu", "Cu", "Cu", "Al", "Al", "Al", "Al", "Cu", "Cu", "Cu", "Cu", "Ti", "Ti", "Ti", "Ti", "Cu", "Cu", "Cu", "Cu", "Al", "Al", "Al", "Al", "Cu", "Cu", "Cu", "Cu", "Ti", "Ti", "Ti", "Ti", "Cu", "Cu", "Cu", "Cu", "Al", "Al", "Al", "Al", "Cu", "Cu", "Cu", "Cu", "Ti", "Ti", "Ti", "Ti"], "cartesian_positions_angstrom": [[-6.411, 0.747, -15.305], [-5.661, -3.373, -15.25], [-3.196, 3.574, -14.836], [-2.364, -0.617, -14.799], [-4.071, 1.301, -14.498], [-4.842, 5.365, -14.323], [-7.186, -1.522, -14.267], [-7.944, 2.601, -14.218], [-4.781, -1.067, -13.694], [-1.59, 1.704, -13.623], [-2.456, 5.789, -13.444], [-5.592, 3.083, -13.52], [-6.298, 0.593, -12.64], [-5.439, -3.204, -12.624], [-3.122, 0.19, -12.498], [-3.134, 3.466, -12.033], [-4.653, 2.794, -10.754], [-6.348, 0.087, -10.713], [-4.892, -2.814, -10.725], [-1.704, 2.82, -10.694], [-3.167, 5.363, -10.881], [-6.395, -5.54, -10.566], [-3.138, -0.045, -10.578], [-6.313, 1.946, -10.054], [-4.811, -0.957, -10.109], [-4.846, 4.625, -10.072], [-1.516, -1.039, -10.159], [-1.528, 4.648, -10.027], [-6.508, -3.701, -10.016], [-3.186, 1.791, -9.9], [-4.788, -0.928, -8.151], [-6.341, 1.864, -8.118], [-4.79, 4.612, -8.135], [-1.578, 4.618, -8.103], [-6.403, -3.669, -8.094], [-1.584, -0.956, -8.166], [-3.185, 1.83, -8.017], [-7.965, 2.758, -7.478], [-6.353, 0.02, -7.459], [-3.189, 5.506, -7.45], [-4.796, -2.754, -7.462], [-3.19, -0.039, -7.452], [-4.783, 2.781, -7.421], [-1.588, 2.779, -7.412], [-4.783, -2.761, -5.524], [-6.371, 0.004, -5.522], [-3.187, -0.012, -5.52], [-4.783, 2.769, -5.498], [-0.001, -0.003, -5.534], [-1.592, 2.768, -5.491], [-3.188, 5.52, -5.52], [-6.372, -3.686, -4.862], [-1.588, 4.61, -4.857], [-4.783, -0.922, -4.86], [-6.379, 1.843, -4.86], [-1.589, -0.921, -4.863], [-3.188, 1.836, -4.86], [-4.784, 4.609, -4.855], [-6.377, -3.682, -2.917], [-1.594, 4.602, -2.917], [-4.783, -0.92, -2.917], [-6.377, 1.841, -2.917], [-1.594, -0.92, -2.917], [-3.188, 1.841, -2.917], [-4.783, 4.602, -2.917], [-4.783, -2.761, -2.277], [-6.377, 0.0, -2.277], [-3.188, 0.0, -2.277], [-4.783, 2.761, -2.277], [0.0, 0.0, -2.277], [-1.594, 2.761, -2.277], [-3.188, 5.522, -2.277], [-4.783, -2.761, -0.32], [-6.377, 0.0, -0.32], [-3.188, 0.0, -0.32], [-4.783, 2.761, -0.32], [0.0, 0.0, -0.32], [-1.594, 2.761, -0.32], [-3.188, 5.522, -0.32], [-6.377, -3.682, 0.32], [-1.594, 4.602, 0.32], [-4.783, -0.92, 0.32], [-6.377, 1.841, 0.32], [-1.594, -0.92, 0.32], [-3.188, 1.841, 0.32], [-4.783, 4.602, 0.32], [-6.377, -3.682, 2.277], [-1.594, 4.602, 2.277], [-4.783, -0.92, 2.277], [-6.377, 1.841, 2.277], [-1.594, -0.92, 2.277], [-3.188, 1.841, 2.277], [-4.783, 4.602, 2.277], [-4.783, -2.761, 2.917], [-6.377, 0.0, 2.917], [-3.188, 0.0, 2.917], [-4.783, 2.761, 2.917], [0.0, 0.0, 2.917], [-1.594, 2.761, 2.917], [-3.188, 5.522, 2.917], [-4.732, -2.761, 4.83], [-6.391, 0.005, 4.973], [-3.174, -0.009, 4.935], [-4.807, 2.743, 4.917], [-0.014, 0.031, 4.91], [-1.637, 2.758, 4.871], [-3.189, 5.537, 4.909], [-6.374, -3.621, 5.596], [-1.64, 4.578, 5.496], [-4.775, -0.937, 5.244], [-6.419, 1.891, 5.562], [-1.56, -0.92, 5.579], [-3.217, 1.831, 5.528], [-4.761, 4.584, 5.529], [-1.478, 2.594, 7.814], [-6.436, -0.075, 7.924], [-1.6, -1.004, 7.562], [-5.105, -3.007, 7.693], [-6.442, 1.795, 7.598], [-1.651, 4.508, 7.531], [-4.864, 4.541, 7.531], [-3.208, 1.75, 7.543], [-3.16, -0.086, 8.227], [-1.662, 8.096, 8.455], [-4.814, 2.711, 8.224], [-4.88, -1.092, 8.226], [-3.255, 5.424, 8.228], [-6.481, -3.794, 8.808], [-4.826, 2.653, 10.156], [-4.805, -1.219, 10.284], [-6.508, -3.825, 10.69], [-3.106, -0.185, 10.229], [-0.115, -0.341, 10.456], [-3.124, 5.448, 10.185], [-3.386, 1.619, 10.865], [-4.753, -2.991, 11.078], [-1.744, 2.675, 11.11], [-1.666, -1.17, 11.153], [-6.162, -0.1, 11.074], [-4.485, 4.353, 11.084], [-6.381, 1.956, 11.272], [-1.584, 4.686, 11.481], [-3.814, 1.44, 12.797], [-4.671, -3.662, 12.915], [-5.325, 0.115, 12.94], [-2.115, 2.617, 13.038], [-3.66, 4.791, 13.432], [-2.715, 0.206, 13.76], [-6.88, 2.035, 13.72], [-6.202, -2.161, 13.972], [-1.345, 5.103, 14.573], [-4.494, 2.378, 14.497], [-3.74, -1.803, 14.663], [-0.501, 0.982, 14.631], [-2.87, 6.903, 14.691], [-6.092, 4.107, 15.506], [-5.295, 0.082, 15.539], [-2.131, 2.776, 15.608], [-3.666, 4.732, 16.194], [-7.026, 1.828, 16.261], [-2.819, 0.376, 16.354], [-6.087, -2.271, 16.414], [-0.487, 0.964, 17.256], [-3.712, -1.857, 17.26], [-1.316, 5.047, 17.253], [-4.499, 2.324, 17.067], [-2.905, 6.911, 18.054], [-6.074, 4.129, 18.06], [-2.125, 2.764, 18.089], [-5.29, 0.026, 18.057], [-3.694, 4.624, 18.861], [-6.902, 1.838, 18.886], [-2.899, 0.456, 18.952], [-6.089, -2.297, 18.944], [-4.499, 2.318, 19.708], [-1.325, 5.068, 19.821], [-3.686, -1.844, 19.802], [-0.514, 0.916, 19.825], [-2.915, 6.905, 20.691], [-6.078, 4.138, 20.666], [-2.134, 2.752, 20.64], [-5.28, 0.025, 20.602], [-3.686, 4.613, 21.542], [-6.906, 1.841, 21.478], [-2.882, 0.456, 21.559], [-6.104, -2.3, 21.509], [-4.527, 2.31, 22.243], [-1.312, 5.095, 22.44], [-3.689, -1.87, 22.345], [-0.477, 0.905, 22.44], [-5.232, -0.005, 23.139], [-2.148, 2.754, 23.196], [-6.05, 4.154, 23.238], [-2.961, 6.912, 23.321]]}, "structure_relaxed_in_r2scan": {"lattice_angstrom": [[-1.594, 8.284, 0.0], [-6.377, -5.523, 0.0], [-0.443, 1.546, 39.121]], "species": ["Cu", "Cu", "Cu", "Cu", "Al", "Al", "Al", "Al", "Cu", "Cu", "Cu", "Cu", "Ti", "Ti", "Ga", "Ti", "N", "N", "N", "N", "N", "N", "N", "Ga", "Ga", "Ga", "Ti", "Ga", "Ga", "Ga", "N", "N", "N", "N", "N", "N", "N", "Ga", "Ga", "Ga", "Ga", "Ga", "Ga", "Ga", "N", "N", "N", "N", "N", "N", "N", "Ga", "Ga", "Ga", "Ga", "Ga", "Ga", "Ga", "N", "N", "N", "N", "N", "N", "N", "Ga", "Ga", "Ga", "Ga", "Ga", "Ga", "Ga", "N", "N", "N", "N", "N", "N", "N", "Ga", "Ga", "Ga", "Ga", "Ga", "Ga", "Ga", "N", "N", "N", "N", "N", "N", "N", "Ga", "Ga", "Ga", "Ga", "Ga", "Ga", "Ga", "N", "N", "N", "N", "N", "N", "N", "Ga", "Ga", "Ga", "Ga", "Ga", "Ga", "Ga", "Ga", "Ga", "N", "Ga", "N", "N", "N", "N", "Ga", "Ga", "Ga", "N", "Ga", "N", "N", "Ga", "Ga", "N", "N", "N", "Ga", "N", "N", "Ti", "N", "Ga", "Ga", "Ga", "N", "Ti", "Ti", "Ti", "Cu", "Cu", "Cu", "Cu", "Al", "Al", "Al", "Al", "Cu", "Cu", "Cu", "Cu", "Ti", "Ti", "Ti", "Ti", "Cu", "Cu", "Cu", "Cu", "Al", "Al", "Al", "Al", "Cu", "Cu", "Cu", "Cu", "Ti", "Ti", "Ti", "Ti", "Cu", "Cu", "Cu", "Cu", "Al", "Al", "Al", "Al", "Cu", "Cu", "Cu", "Cu", "Ti", "Ti", "Ti", "Ti"], "cartesian_positions_angstrom": [[-6.291, 0.443, -15.366], [-5.525, -3.594, -15.268], [-3.011, 3.316, -15.144], [-2.257, -0.853, -14.557], [-3.941, 1.064, -14.639], [-4.684, 5.087, -14.343], [-7.049, -1.798, -14.286], [-7.8, 2.345, -14.324], [-4.648, -1.289, -13.699], [-1.454, 1.456, -13.652], [-2.273, 5.492, -13.565], [-5.458, 2.829, -13.548], [-6.207, 0.4, -12.678], [-5.317, -3.474, -12.591], [-3.256, 0.305, -12.411], [-2.985, 3.151, -12.325], [-4.66, 2.803, -10.737], [-6.355, 0.067, -10.738], [-4.875, -2.821, -10.736], [-1.716, 2.817, -10.677], [-3.181, 5.534, -10.683], [-6.377, -5.485, -10.589], [-3.182, -0.016, -10.516], [-6.311, 1.954, -10.113], [-4.825, -0.976, -10.103], [-4.791, 4.626, -10.108], [-1.529, -0.947, -10.123], [-1.585, 4.656, -10.082], [-6.511, -3.661, -10.018], [-3.215, 1.853, -9.892], [-4.796, -0.922, -8.124], [-6.353, 1.865, -8.125], [-4.798, 4.618, -8.114], [-1.58, 4.623, -8.102], [-6.404, -3.653, -8.073], [-1.587, -0.921, -8.117], [-3.19, 1.848, -7.989], [-7.96, 2.772, -7.488], [-6.368, 0.026, -7.478], [-3.192, 5.519, -7.48], [-4.791, -2.751, -7.468], [-3.198, -0.02, -7.458], [-4.798, 2.792, -7.44], [-1.592, 2.798, -7.423], [-4.785, -2.755, -5.508], [-6.374, 0.012, -5.515], [-3.19, -0.004, -5.504], [-4.788, 2.774, -5.491], [0.0, 0.005, -5.521], [-1.594, 2.774, -5.481], [-3.189, 5.526, -5.517], [-6.376, -3.679, -4.872], [-1.592, 4.617, -4.87], [-4.788, -0.917, -4.871], [-6.38, 1.848, -4.871], [-1.591, -0.918, -4.877], [-3.192, 1.844, -4.873], [-4.784, 4.614, -4.869], [-6.377, -3.682, -2.917], [-1.594, 4.602, -2.917], [-4.783, -0.92, -2.917], [-6.377, 1.841, -2.917], [-1.594, -0.92, -2.917], [-3.188, 1.841, -2.917], [-4.783, 4.602, -2.917], [-4.783, -2.761, -2.277], [-6.377, 0.0, -2.277], [-3.188, 0.0, -2.277], [-4.783, 2.761, -2.277], [0.0, 0.0, -2.277], [-1.594, 2.761, -2.277], [-3.188, 5.522, -2.277], [-4.783, -2.761, -0.32], [-6.377, 0.0, -0.32], [-3.188, 0.0, -0.32], [-4.783, 2.761, -0.32], [0.0, 0.0, -0.32], [-1.594, 2.761, -0.32], [-3.188, 5.522, -0.32], [-6.377, -3.682, 0.32], [-1.594, 4.602, 0.32], [-4.783, -0.92, 0.32], [-6.377, 1.841, 0.32], [-1.594, -0.92, 0.32], [-3.188, 1.841, 0.32], [-4.783, 4.602, 0.32], [-6.377, -3.682, 2.277], [-1.594, 4.602, 2.277], [-4.783, -0.92, 2.277], [-6.377, 1.841, 2.277], [-1.594, -0.92, 2.277], [-3.188, 1.841, 2.277], [-4.783, 4.602, 2.277], [-4.783, -2.761, 2.917], [-6.377, 0.0, 2.917], [-3.188, 0.0, 2.917], [-4.783, 2.761, 2.917], [0.0, 0.0, 2.917], [-1.594, 2.761, 2.917], [-3.188, 5.522, 2.917], [-4.812, -2.785, 4.873], [-6.399, -0.025, 4.871], [-3.22, -0.022, 4.874], [-4.804, 2.741, 4.873], [-0.018, -0.011, 4.868], [-1.611, 2.733, 4.873], [-3.208, 5.495, 4.868], [-6.401, -3.701, 5.538], [-1.613, 4.569, 5.508], [-4.816, -0.955, 5.522], [-6.404, 1.815, 5.501], [-1.614, -0.941, 5.479], [-3.208, 1.821, 5.509], [-4.814, 4.583, 5.506], [-1.648, 2.728, 8.156], [-6.431, -0.032, 8.127], [-1.629, -0.958, 7.415], [-4.817, -2.825, 8.18], [-6.432, 1.799, 7.446], [-1.629, 4.545, 7.46], [-4.831, 4.571, 7.459], [-3.227, 1.802, 7.468], [-3.233, -0.062, 8.036], [-1.642, 8.229, 8.101], [-4.846, 2.723, 8.075], [-4.841, -0.985, 7.485], [-3.218, 5.486, 8.038], [-6.423, -3.717, 7.515], [-4.874, 2.706, 9.991], [-4.918, -1.019, 10.768], [-6.53, -3.809, 10.803], [-3.234, -0.117, 9.982], [-0.127, -0.102, 10.059], [-3.199, 5.532, 9.967], [-3.379, 1.713, 10.606], [-4.829, -2.909, 10.165], [-1.734, 2.701, 10.16], [-1.701, -0.988, 10.725], [-6.462, -0.023, 10.055], [-4.614, 4.464, 10.783], [-6.435, 1.826, 10.904], [-1.649, 4.654, 10.874], [-3.436, 1.629, 12.592], [-4.706, -3.136, 12.485], [-4.875, 0.337, 12.967], [-1.795, 2.776, 12.702], [-3.659, 5.013, 13.186], [-2.18, 0.061, 13.205], [-6.673, 2.258, 13.347], [-6.075, -1.782, 13.826], [-1.248, 5.489, 14.18], [-4.211, 2.646, 14.196], [-3.525, -1.562, 14.459], [-0.294, 1.207, 14.391], [-2.697, 7.183, 15.103], [-5.846, 4.344, 14.942], [-5.149, 0.262, 15.395], [-1.872, 3.131, 15.238], [-3.545, 4.862, 15.975], [-6.674, 2.149, 15.972], [-2.695, 0.741, 15.982], [-5.852, -2.095, 16.193], [-0.338, 1.136, 16.982], [-3.463, -1.537, 16.999], [-1.127, 5.327, 16.866], [-4.303, 2.55, 16.884], [-2.693, 7.133, 17.749], [-5.885, 4.383, 17.766], [-1.922, 3.027, 17.783], [-5.129, 0.258, 17.837], [-3.504, 4.871, 18.628], [-6.722, 2.095, 18.613], [-2.697, 0.673, 18.595], [-5.924, -2.062, 18.745], [-4.298, 2.552, 19.466], [-1.135, 5.308, 19.542], [-3.525, -1.602, 19.546], [-0.335, 1.167, 19.545], [-2.729, 7.136, 20.377], [-5.894, 4.358, 20.399], [-1.928, 3.031, 20.365], [-5.12, 0.266, 20.367], [-3.495, 4.845, 21.29], [-6.74, 2.048, 21.225], [-2.711, 0.693, 21.233], [-5.93, -2.055, 21.295], [-4.368, 2.547, 21.969], [-1.156, 5.3, 22.264], [-3.52, -1.665, 22.112], [-0.286, 1.13, 22.126], [-4.995, 0.229, 22.927], [-1.964, 2.87, 22.962], [-5.918, 4.384, 22.962], [-2.832, 7.229, 23.035]]}}], "notes_on_the_results": {"notes": ["in its cell the two crystals have mixed, so the interface isn't abrupt: the barrier there is that of the mixed layer found, and not of the contact's own crystal and face, and the interface energy includes the heat of that reaction, as far as this thin cell and short search let it go", "the search could add or remove atoms at the chemical potentials given, as if from a reservoir, and the interface energy includes what that gained; had the two crystals been their only source, with pure elements left over, the same cells would give 2.12 J/m², or less if those elements reacted in turn"]}, "run_times": ["structure search with the learned potential PET-MAD (194 atoms): 800 s on 16 vCPUs (Intel Xeon).", "r²SCAN relaxation in our DFT code (194 atoms): 2,258 s on 16 vCPUs (Intel Xeon).", "r²SCAN single point in our DFT code (194 atoms): 3,603 s on 16 vCPUs (Intel Xeon)."]}